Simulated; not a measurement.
{"formula": "(NH4)2PaF7", "space_group": "P2_1/c", "property": "electric field gradients and quadrupole couplings", "method": {"name": "r²SCAN+rVV10", "program": "dft", "known_error": "In our tests on 74 crystals, 83 quadrupole couplings of various elements lay typically 10% from the measured ones, and within 25% four times in five, though small ones can be far off."}, "notes": ["The gradients are for atoms at rest. Vzz is the tensor's principal value of largest size. A coupling is the size of eQVzz/h, for the isotope's tabulated quadrupole moment Q (Stone, IAEA, INDC(NDS)-0833, 2021). A site's number counts its element's sites in the structure's order. The gradients are calculated with harder PAW data than usual, which can change the gradients at elements other than Pa by about a tenth.", "Spin–orbit coupling is left out, which can move the gradients at and beside Pa. In our tests it moved some heavy elements' by next to nothing, and Bi's in Bi₂Se₃ by over half.", "Our tests had no ²H, and no ¹⁴N in a molecule. Where water or a CH₃, NH₃ or NH₄ group turns, a measured coupling is an average, and can be far smaller.", "The remaining notes are on the crystal's structure and ground state.", "Few compounds of Pa have been made, so a missing competing phase is likelier than usual.", "Where empty 5f levels set the gap, that in r²SCAN+rVV10 can be far narrower than a hybrid functional's, and we haven't tested it against measurement.", "With spin–orbit coupling a gap in r²SCAN+rVV10 is usually too narrow, so it needn't be nearer the real one than the gap without."], "caution": "Some of these results are doubtful; see the notes after them.", "structure": {"cell": {"a": 8.069, "b": 6.838, "c": 11.717, "beta": 90.36}, "sites": [["N", "4e", 0.0567, 0.0356, 0.3283], ["N", "4e", 0.4355, 0.5162, 0.1698], ["H", "4e", 0.0287, 0.5578, 0.1085], ["H", "4e", -0.0012, 0.0504, 0.2508], ["H", "4e", 0.1082, 0.6015, 0.8342], ["H", "4e", 0.1489, 0.1384, 0.336], ["H", "4e", 0.3491, 0.5937, 0.2157], ["H", "4e", 0.3756, 0.0918, 0.6252], ["H", "4e", 0.5203, 0.0422, 0.7262], ["H", "4e", 0.4951, 0.6105, 0.1164], ["Pa", "4e", 0.2473, 0.5246, 0.4951], ["F", "4e", 0.0001, 0.5781, 0.5943], ["F", "4e", 0.1856, 0.2461, 0.0783], ["F", "4e", 0.2016, 0.6652, 0.019], ["F", "4e", 0.2065, 0.6638, 0.3246], ["F", "4e", 0.3156, 0.1923, 0.8657], ["F", "4e", 0.3284, 0.5786, 0.6673], ["F", "4e", 0.4911, 0.6647, 0.4551]], "relaxed_in": "r²SCAN+rVV10", "starting_structure": "a measured one from the Crystallography Open Database"}, "values": {"sites": {"N1": {"Vzz_1e21_V_per_m2": -0.33, "asymmetry": 0.3, "isotope": "14N", "quadrupole_coupling_size_MHz": 0.162, "highest_NQR_line_MHz": 0.134}, "N2": {"Vzz_1e21_V_per_m2": 0.6, "asymmetry": 0.69, "isotope": "14N", "quadrupole_coupling_size_MHz": 0.294, "highest_NQR_line_MHz": 0.272}, "H1": {"Vzz_1e21_V_per_m2": 2.87, "asymmetry": 0.02, "isotope": "2H", "quadrupole_coupling_size_MHz": 0.199, "highest_NQR_line_MHz": 0.15}, "H2": {"Vzz_1e21_V_per_m2": 2.97, "asymmetry": 0.03, "isotope": "2H", "quadrupole_coupling_size_MHz": 0.205, "highest_NQR_line_MHz": 0.155}, "H3": {"Vzz_1e21_V_per_m2": 2.75, "asymmetry": 0.02, "isotope": "2H", "quadrupole_coupling_size_MHz": 0.19, "highest_NQR_line_MHz": 0.143}, "H4": {"Vzz_1e21_V_per_m2": 2.78, "asymmetry": 0.0, "isotope": "2H", "quadrupole_coupling_size_MHz": 0.192, "highest_NQR_line_MHz": 0.144}, "H5": {"Vzz_1e21_V_per_m2": 2.71, "asymmetry": 0.02, "isotope": "2H", "quadrupole_coupling_size_MHz": 0.187, "highest_NQR_line_MHz": 0.142}, "H6": {"Vzz_1e21_V_per_m2": 2.95, "asymmetry": 0.03, "isotope": "2H", "quadrupole_coupling_size_MHz": 0.204, "highest_NQR_line_MHz": 0.154}, "H7": {"Vzz_1e21_V_per_m2": 2.75, "asymmetry": 0.01, "isotope": "2H", "quadrupole_coupling_size_MHz": 0.19, "highest_NQR_line_MHz": 0.143}, "H8": {"Vzz_1e21_V_per_m2": 3.09, "asymmetry": 0.01, "isotope": "2H", "quadrupole_coupling_size_MHz": 0.214, "highest_NQR_line_MHz": 0.161}, "Pa": {"Vzz_1e21_V_per_m2": 47.4, "asymmetry": 0.17, "Vzz_axis": "at 70° to its shortest bond (to F)"}, "F1": {"Vzz_1e21_V_per_m2": 4.61, "asymmetry": 0.84}, "F2": {"Vzz_1e21_V_per_m2": 3.24, "asymmetry": 0.46}, "F3": {"Vzz_1e21_V_per_m2": 4.06, "asymmetry": 0.4}, "F4": {"Vzz_1e21_V_per_m2": 3.49, "asymmetry": 0.92}, "F5": {"Vzz_1e21_V_per_m2": 3.49, "asymmetry": 0.75}, "F6": {"Vzz_1e21_V_per_m2": 4.43, "asymmetry": 0.38}, "F7": {"Vzz_1e21_V_per_m2": 3.99, "asymmetry": 0.51}}}, "ground_state": {"method": "r²SCAN+rVV10", "program": "dft", "energy_above_hull_meV_per_atom": 0, "magnetic_order": "none"}, "notes_on_the_results": {"notes": ["Where the asymmetry is near 1, Vzz's sign and axis say little.", "The remaining notes are on the crystal's structure and ground state.", "The ground state's band edges weren't searched for again with spin–orbit coupling, so its gap with that may be too wide."]}, "run_times": {"this_property": ["r²SCAN+rVV10 single point with electric field gradients (72 atoms, 72 k-points, 800 eV cutoff): 2.1 min on 16 vCPUs (AMD EPYC)."]}}